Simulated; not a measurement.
{"formula": "RbHf2(PO4)3", "space_group": "R-3c", "property": "dielectric response", "method": {"name": "r²SCAN perturbation theory, at 0 K", "program": "dft", "known_error": "In our tests against measurements, in r²SCAN, electronic permittivities under 5, in transition metals' compounds, were typically 10% off (4 crystals), and static ones under 20 were 4% off (85, mostly measured at room temperature)."}, "notes": ["The indices and the reflectance, at normal incidence, hold well below the gap and above the vibrations, and the polarisability is by Clausius and Mossotti's relation. A single permittivity is a mean over directions, and the single index and the reflectance follow from the mean electronic permittivity. The principal indices are listed lowest first, and the birefringence is their spread.", "Tensors have x along a and y in the plane of a and b, and a Born tensor is that of the atom at its site's listed position, with a row for each direction of the field. An element's sites are numbered in the structure's order.", "The listed frequencies are harmonic, at Γ and transverse, with each degenerate set given once. Stability away from Γ wasn't calculated.", "The values leave out spin–orbit coupling.", "The remaining notes are on the crystal's structure and ground state.", "The gap in r²SCAN is typically 20 to 30% too narrow, by our tests."], "structure": {"cell": {"a": 8.658, "c": 24.414}, "sites": [["Rb", "6b", 0, 0, 0], ["Hf", "12c", 0, 0, 0.1513], ["P", "18e", 0.2847, 0, 0.25], ["O", "36f", 0.0262, 0.2011, 0.9001], ["O", "36f", 0.0562, 0.2145, 0.2008]], "relaxed_in": "r²SCAN", "starting_structure": "a calculated one from the Materials Cloud three-dimensional crystals database, as copied in the data set Massive Atomic Diversity"}, "values": {"static_permittivity": 8.81, "electronic_permittivity": 2.8, "ionic_permittivity": 6.01, "refractive_index": 1.67, "principal_refractive_indices": [1.665, 1.665, 1.693], "birefringence": 0.029, "reflectance_below_the_gap": 0.064, "electronic_polarisability_Å3_per_formula_unit": 23.7, "static_permittivity_tensor": [[8.87, 0, 0], [0, 8.87, 0], [0, 0, 8.69]], "electronic_permittivity_tensor": [[2.77, 0, 0], [0, 2.77, 0], [0, 0, 2.87]], "born_charges_e": [{"site": "Rb", "mean": 1.27, "tensor": [[1.18, 0, 0], [0, 1.18, 0], [0, 0, 1.46]]}, {"site": "Hf", "mean": 5.47, "tensor": [[5.29, -0.23, 0], [0.23, 5.29, 0], [0, 0, 5.83]]}, {"site": "P", "mean": 4.23, "tensor": [[4.5, 0, 0], [0, 4.03, -0.58], [0, -0.65, 4.17]]}, {"site": "O1", "mean": -2.14, "tensor": [[-1.4, 0.77, 0.46], [0.86, -3.15, -1.08], [0.52, -1.07, -1.88]]}, {"site": "O2", "mean": -2.01, "tensor": [[-1.47, 0.59, 0.67], [0.53, -2.16, -1.09], [0.6, -1.05, -2.39]]}], "infrared_active_frequencies_cm-1": [44, 52, 111, 125, 138, 140, 154, 196, 208, 219, 223, 291, 300, 300, 377, 420, 551, 552, 559, 633, 639, 1014, 1026, 1034, 1046, 1061, 1199], "permittivity_that_each_adds": [0.06, 0.76, 0.0, 0.01, 0.0, 0.16, 0.31, 0.56, 0.56, 0.12, 0.56, 1.08, 0.04, 0.74, 0.05, 0.03, 0.01, 0.01, 0.02, 0.02, 0.02, 0.53, 0.08, 0.27, 0.0, 0.0, 0.01], "other_optical_frequencies_cm-1": [50, 82, 104, 107, 110, 123, 140, 155, 155, 166, 175, 190, 208, 216, 228, 274, 292, 295, 309, 369, 395, 418, 422, 435, 439, 442, 554, 568, 572, 576, 577, 633, 648, 1025, 1026, 1028, 1037, 1040, 1059, 1061, 1089, 1208, 1229], "highest_polar_longitudinal_frequency_cm-1": 1223}, "ground_state": {"method": "r²SCAN", "program": "dft", "energy_above_hull_meV_per_atom": 0, "magnetic_order": "none"}, "notes_on_the_results": {"notes": ["Of the 6.01 that the ions add to the mean permittivity, 1.08 comes from the vibration at 291 cm⁻¹ (kinetic energy 76% O and 15% Hf), 0.76 from that at 52 cm⁻¹ (89% Rb) and 0.74 from that at 300 cm⁻¹ (85% O and 13% Hf). The polar vibrations' mean frequency, weighted by what each adds and taken over inverse squares, is 128 cm⁻¹. That leaves out those under 52 cm⁻¹, which together add only 0.06.", "The lowest optical vibration's kinetic energy is 95% Rb, and the highest one's 65% O and 35% P.", "The structure's symmetry forbids piezoelectricity."]}, "run_times": {"this_property": ["r²SCAN DFPT Γ-point phonons, permittivity and Born charges with their ground state (36 atoms, 25 k-points, further k-points of its own for the field's response): 3.2 min on 16 vCPUs (Intel Xeon)."]}}